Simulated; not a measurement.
{"formula": "Pr2BiN", "space_group": "P4/nmm", "property": "plasma frequency and Fermi velocity", "method": {"name": "r²SCAN+rVV10", "program": "Our DFT code and BoltzTraP2 26.3.1", "known_error": "In our tests on 28 metals, its plasma frequencies missed the measured ones by 13% in the median and were mostly too high, most of all in the magnets Fe and FeSn, at 1.7 and 2.6 times the measured."}, "notes": ["BoltzTraP2 interpolated the bands from 4200 irreducible k-points. The sums over the Fermi surface are at 300 K, without spin–orbit coupling. The plasma frequency is Drude's, unscreened. All electrons are taken to have one mean free path λ, which isn't calculated. Correlations that make electrons heavier are left out.", "The remaining notes are on the crystal's structure and ground state.", "Pr is calculated as trivalent, with its 4f electrons held in the core, so their moment and levels are left out. Its PAW file is pslibrary's, regenerated with an added f projector that was set by agreement with VASP.", "The ground state's values with spin–orbit coupling are our DFT code's without it, plus the changes that VASP finds in r²SCAN, since our DFT code can't add it with our PAW files that hold 4f electrons in the core."], "caution": "Some of these results are doubtful; see the notes after them.", "values": {"plasma_frequency_eV": 1.36, "rms_fermi_velocity_1e5_m_per_s": 3.79, "resistivity_times_mean_free_path_1e-16_ohm_m2": 105, "lowest_plasma_frequency_eV": 1.32, "highest_plasma_frequency_eV": 1.45, "resistivity_times_mean_free_path_along_best_axis_1e-16_ohm_m2": 93.6, "resistivity_times_mean_free_path_along_worst_axis_1e-16_ohm_m2": 113}, "structure": {"origin_choice": 2, "cell": {"a": 4.751, "c": 9.429}, "sites": [["Pr", "2a", 0.75, 0.25, 0], ["Pr", "2c", 0.25, 0.25, 0.3272], ["Bi", "2c", 0.25, 0.25, 0.6951], ["N", "2c", 0.25, 0.25, 0.0835]], "relaxed_in": "r²SCAN+rVV10", "starting_structure": "a calculated one from the Materials Project"}, "ground_state": {"method": "r²SCAN+rVV10", "program": "our DFT code", "energy_above_hull_meV_per_atom": 7, "magnetic_order_without_4f_moments": "none"}, "notes_on_the_results": {"notes": ["The plasma frequency is 1.32 eV in the ab plane and 1.45 along c, with a root mean square of 1.36. On their own k-mesh, these sums have 0.13 states per eV and atom at the Fermi level.", "The resistivity times λ is 113 × 10⁻¹⁶ Ω m² in the ab plane and 93.6 along c, with a harmonic mean of 105.", "In this method it has few carriers, whose number rests on a slight overlap of the bands, so these figures are only rough.", "The remaining notes are on the crystal's structure and ground state.", "The ground state's bands, in r²SCAN+rVV10, touch or overlap only slightly, and that functional can close a real gap."]}, "run_times": {"this_property": ["Our DFT code, r²SCAN+rVV10 single point with band energies (8 atoms, 192 k-points, bands at 50 k-points): 13 s on 4 vCPUs (AMD EPYC).", "Our DFT code, r²SCAN+rVV10 single point with band energies, 11 runs (8 atoms, 192 k-points): from 9 s (bands at 105 k-points) to 38 s (bands at 2,100 k-points) on 16 vCPUs (AMD EPYC), summing to 3.1 min.", "BoltzTraP2, band interpolation and Boltzmann transport, 5 runs (8 atoms, 8 bands): from 4 s (50 irreducible k-points) to 20 s (1,575 irreducible k-points) on 4 vCPUs (AMD EPYC), summing to 38 s.", "BoltzTraP2, band interpolation and Boltzmann transport (8 atoms, 8 bands, 4,200 irreducible k-points): 77 s on 32 vCPUs (AMD EPYC).", "Together these used 95 vCPU-minutes."]}}